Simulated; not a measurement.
{"property": "adsorption energy", "adsorbate": "Br2", "adsorbate_name": "bromine", "adsorbate_formula": "Br2", "surface": "bare RuAl(110)", "series": ["Adsorption of the halogens on bare RuAl(110), changing the halogen", "Adsorption of Br2 on bare silicides and aluminides, changing the compound"], "definition": "The energy of the slab with one adsorbate, less those of the relaxed clean slab and the free adsorbate, so that a negative one means binding. It has no zero-point, thermal or spin–orbit term.", "method": "Plane-wave PAW DFT, with a dipole correction and Gaussian smearing of 0.2 eV, extrapolated to none. r²SCAN+rVV10 relaxed the slabs at a cutoff of 570 eV with a shifted 2×2 mesh, and their energies are single points with a Γ-centred 3×3 mesh. rev-vdW-DF2, vdW-DF2 and RPBE each relaxed the lowest structure and its references again, with no search of its own (so a looser form may be lower in it) and with the slab scaled to its own lattice, at 510 eV (570 for vdW-DF2). The free adsorbate is in a box, at Γ with 0.01 eV of smearing. The DFT code's cutoffs are the middle of a smooth edge, and its single points have its search for lower electronic states. The slab's runs have no spin, though r²SCAN+rVV10 would lower the clean one's free energy at this smearing by 0.04 eV by making it magnetic, which is probably an artefact.", "slab": "The slab was cut from the bulk crystal, with 4 atomic layers. The lowest 2 are held at the bulk's places. Its cell has 32 Ru and 32 Al, and one adsorbate on one side, which is 1.00 per nm².", "search": "The learned potential PET-MAD with D3 and another learned potential proposed poses from 208 starts and 24 further moves. DFT took a few steps in 8 trials, and went on to relax 3. The search was for the whole molecule, and didn't look for its reactions, whose products may lie much lower. Starts were put in contact, so a barrier may lie between the gas and a structure here.", "known_errors": "Against 21 measured energies of atoms, CH₃, CO and NO on late transition metals, most at a higher coverage than ours, r²SCAN+rVV10 failed our check. It missed them by 0.55 eV on average (23% of their mean), always binding too strongly, and changes between like cases by 0.14 eV (38%). The other methods' errors in the energies were 20% in rev-vdW-DF2, 8% in vdW-DF2 and 8% in RPBE. For CO and NO alone r²SCAN+rVV10's error was 51%, and it put CO on another site on 4 of 5 metals where it is measured on top. None of those adsorbates had Br. Against the RPA on its own structures, on Cu, Ru, Mo and TiN, r²SCAN+rVV10 bound molecules more strongly by 0.42 eV on average (44%, in 38 cases), and atoms and radicals by 0.45 eV (12%, in 17). rev-vdW-DF2 did so by 21% and 13%. In 70 random cases, two searches that were at least as thorough as this one differed by over 0.05 eV in five (by up to 1.2 eV, or about 50%), and in a sixth only one of them found a minimum with the molecule whole. So a lower structure is missed in a few per cent or more. In 25 cases, 1.3 to 2 times the area moved the energy by 0.02 eV on average (1%), and 0.19 at most. On ten metallic faces two more held layers moved CO's and O's energies by 0.06 eV on average (2%), and by 0.13 at most.", "outcome": "No start stayed whole when DFT relaxed it, even one that began with no bond to the surface, so there is no value for the whole adsorbate. The rest is for the lowest product of those starts or of the same at other sites, which needn't be the lowest that there is.", "energy_of_that_product_eV": {"r²SCAN+rVV10": -4.9, "rev-vdW-DF2": -4.45, "vdW-DF2": -3.64, "RPBE": -3.57}, "agreement": "The 4 functionals agree on the sign. They span 1.33 eV, or 27% of r²SCAN+rVV10's value.", "in_r²SCAN+rVV10": {"geometry": {"about": "A bond here is a distance within 0.4 Å of the sum of two covalent radii, or 0.3 Å with H.", "binding": "It is split into 2 × Br (bonded to the surface's Ru). Within the adsorbate 1 Br–Br bond opened.", "bonds_to_the_surface": {"adsorbate Br to surface Ru": {"ang": [2.54, 2.54, 2.54, 2.55], "bond_index_ICOBI": [0.33, 0.33, 0.33, 0.33]}}, "height_of_its_lowest_Br_over_the_outermost_Al_and_Ru_ang": 2.13, "largest_move_in_the_slab_but_for_H_ang": {"Ru": 0.1}, "shortest_distance_to_its_periodic_images_ang": 7.61}, "rVV10's_term_within_the_whole_eV": -0.36, "bader_charges_e": {"net_on_the_adsorbate's_atoms": -0.87, "at_its_closest_bonds_before_and_after": {"adsorbate Br": [0.0, -0.44], "surface Ru": [-1.84, -1.6]}}, "dipole_of_the_free_adsorbate_debye": 0.0, "work_function_clean_and_covered_eV": [4.82, 4.88], "d_band_centre_of_the_clean_site_from_the_fermi_level_eV": {"Ru": -0.92}, "other_relaxed_structures": [{"binding": "It is split into 2 × Br (bonded to the surface's Al and Ru). Within the adsorbate 1 Br–Br bond opened.", "energy_from_the_same_zero_eV": -4.62}], "structure": {"about": "In Å, from the slab's nearest atom, with z along the outward normal.", "cell_ang": [[11.907, 0.0, 0.0], [-5.954, 8.42, 0.0], [0.0, 0.0, 23.0]], "adsorbate": ["Br 1.48 -0.28 2.05", "Br 1.49 -3.96 2.04"], "nearest_atoms_of_the_slab": ["Ru 0.00 0.00 0.00", "Ru 2.97 -4.24 0.00", "Ru 2.98 0.00 0.00", "Ru 0.00 -4.24 0.00", "Al 1.49 -2.12 -0.18", "Al 1.49 2.15 -0.15", "Al 1.48 -6.39 -0.15", "Al 4.45 -2.12 -0.10", "Al -1.48 -2.12 -0.10", "Al 1.48 -4.23 -2.15"]}}, "as_the_other_functionals_relaxed_it": {"rev-vdW-DF2": {"lattice_longer_by_percent": 0.5, "bond_from_its_Br_to_Ru_ang": 2.57}, "vdW-DF2": {"lattice_longer_by_percent": 2.7, "bond_from_its_Br_to_Ru_ang": 2.69}, "RPBE": {"lattice_longer_by_percent": 1.5, "bond_from_its_Br_to_Ru_ang": 2.59}}, "orbital_levels_from_the_vacuum_eV": {"about": "An empty level within 1.2 eV of the vacuum is left out.", "r²SCAN+rVV10": {"free_adsorbate": {"highest_filled": -7.11, "lowest_empty": -4.46}}}, "runs_below": "They are those on the slab with its adsorbate, and any that ran out of memory. The references' had like inputs, and are left out with their warnings. The first steps were stopped after six on purpose, which the DFT code can call a failure.", "run_times": ["relaxations with a learned potential, and not DFT (66 atoms): 18 s on one shared H100.", "search for poses with the learned potential PET-MAD-S 1.6.0 and D3 (66 atoms): 267 s on 16 vCPUs (AMD EPYC).", "r²SCAN+rVV10 first steps from several poses in the DFT code, 2 runs (66 atoms): 184 to 463 s each on 8 vCPUs (AMD EPYC, Intel Xeon).", "r²SCAN+rVV10 relaxation (66 atoms): 234 s on 8 vCPUs (AMD EPYC).", "r²SCAN+rVV10 single point, 2 runs (66 atoms): 160 to 506 s each on 8 vCPUs (AMD EPYC, Intel Xeon).", "rev-vdW-DF2 relaxation (66 atoms): 105 s on 8 vCPUs (AMD EPYC).", "rev-vdW-DF2 single point (66 atoms): 54 s on 8 vCPUs (AMD EPYC).", "vdW-DF2 relaxation (66 atoms): 88 s on 8 vCPUs (AMD EPYC).", "vdW-DF2 single point (66 atoms): 105 s on 8 vCPUs (Intel Xeon).", "RPBE relaxation (66 atoms): 30 s on 8 vCPUs (AMD EPYC).", "RPBE single point (66 atoms): 38 s on 8 vCPUs (AMD EPYC)."]}